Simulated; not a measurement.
{"formula": "Fe2Bi3", "space_group": "R-3c", "property": "relaxed structure and formation energy", "method": {"name": "r²SCAN", "program": "dft", "known_error": "On magnetic metals in our tests, it missed measured formation enthalpies by 0.08 eV per atom and volumes by 2% on average. Its competing phases and elements may have used any of our builds. Put on one zero, their energies agreed within 0.13 meV per atom in nine of ten, but about one magnetic run in fifty ended in another state."}, "notes": ["A learned potential took the relaxation's first steps, and DFT finished it. No distortion of lower symmetry was looked for, except any that an order of spins or orbitals brings, so the crystal may be unstable against one.", "The values with spin–orbit coupling rest on a further run, with no atom moved and the spins started along c. All the others leave it out. In our tests on four compounds of Pb, formation energies lay 0.12 eV per atom below measured enthalpies on average without the coupling, and 0.03 below with it.", "The hull is built from a list of measured and predicted phases of these elements, in the same method. Most of those were relaxed by a learned potential and then loosely by DFT, which in a few left the potential's cell as it was.", "In our tests the cohesive energies of 22 transition metals missed by 0.4 eV per atom on average, and a compound carries its elements' errors in proportion.", "Without spin–orbit coupling, which lowers free atoms of Tl, Pb, Bi and Po, the cohesive energy is too high.", "The states at the Fermi level are averaged over about 0.1 eV.", "Our list of phases has no other structure of this formula, so none was compared.", "r²SCAN puts the magnetic metals Cr, Fe and Co too low in energy beside many of their compounds, so one that has been made can seem unstable, most of all where that element is among its competing phases. In our tests, the formation energies of CoSb, Co₂P, Zr₂Co, HfCo₂, FeGe, FeSi and Cr₃Si lay about 0.1 to 0.2 eV per atom above measured ones, but those of Pt's alloys with Cr or Fe (CrPt₃, FePt, FePt₃ and Fe₃Pt) lay about as far below.", "r²SCAN can give a metal moments that are too large, or that the real one lacks, and can choose the wrong order."], "values": {"formation_energy_eV_per_atom": 0.324, "energy_above_hull_meV_per_atom": 324, "cohesive_energy_eV_per_atom": 2.91, "band_gap_eV": 0.0, "states_at_fermi_level_per_eV_per_atom": 0.55, "unenhanced_sommerfeld_coefficient_mJ_per_K2_per_mol_of_atoms": 1.29, "density_g_per_cm3": 10.25, "volume_Å3_per_atom": 23.92, "magnetic_order": "antiferromagnetic", "kind_of_order_is_decided_in_this_method": true, "net_moment_μB_per_formula_unit": 0.0, "formation_energy_with_spin_orbit_eV_per_atom": 0.362, "band_gap_with_spin_orbit_eV": 0.0, "states_at_fermi_level_with_spin_orbit_per_eV_per_atom": 0.56, "dimensions_of_bonding": 3, "is_polar": false, "nearest_neighbours_Å": {"Fe–Fe": 2.48, "Fe–Bi": 2.75}, "neighbours": {"Fe": "1 Fe at 2.48 Å and 6 Bi (3 at 2.75 and 3 at 2.78 Å)", "Bi": "4 Fe (2 at 2.75 and 2 at 2.78 Å)"}, "shortest_distances_of_other_pairs_Å": {"Bi–Bi": 3.6}, "lowest_mixture_of_other_formulas": [{"formula": "Bi", "share_of_atoms": 0.6}, {"formula": "Fe", "share_of_atoms": 0.4}], "energy_above_that_mixture_meV_per_atom": 324}, "structure": {"cell": {"a": 7.046, "c": 16.691}, "sites": [["Fe", "12c", 0, 0, 0.1756], ["Bi", "18e", 0.353, 0, 0.25]], "relaxed_in": "r²SCAN", "before_relaxation": {"source": "a guess, made by putting other elements into a known structure and scaling its cell", "space_group": "R-3c", "cell": {"a": 6.775, "c": 16.34}, "sites": [["Fe", "12c", 0, 0, 0.1698], ["Bi", "18e", 0.3455, 0, 0.25]]}}, "notes_on_the_results": {"notes": ["The formation energy is relative to ferromagnetic bcc Fe and rhombohedral Bi."]}, "run_times": {"relaxation_and_ground_state": ["The learned potential PET-OMat, first guess at the structure, which DFT may not use (10 atoms): 8 s on 4 vCPUs (AMD EPYC).", "r²SCAN single point (10 atoms, 50 k-points, spin-polarised): 19 s on 4 vCPUs (AMD EPYC).", "r²SCAN relaxation, 4 runs (spin-polarised): from 15 s (10 atoms, 6×6×6 k-mesh, 6 steps) to 34 s (20 atoms, 90 k-points, 5 steps) on 16 vCPUs (AMD EPYC), summing to 82 s.", "r²SCAN single point, 8 runs (10 atoms, light settings): from 5 s (5×5×5 k-mesh) to 17 s (5×5×5 k-mesh, spin-polarised) on 4 vCPUs (AMD EPYC), summing to 91 s.", "r²SCAN single point, 8 runs (spin-polarised): from 11 s (20 atoms, 98 k-points, light settings) to 32 s (20 atoms, 108 k-points, light settings) on 16 vCPUs, summing to 2.5 min.", "r²SCAN single point with band energies (10 atoms, 7×7×7 k-mesh, bands at 111 k-points, spin-polarised): 45 s on 16 vCPUs (AMD EPYC).", "r²SCAN single point with density of states (10 atoms, 80 k-points, 640-point k-mesh for the density of states, spin-polarised): 16 s on 16 vCPUs (AMD EPYC).", "r²SCAN+SOC single point with density of states (10 atoms, 80 k-points, 640-point k-mesh for the density of states): 52 s on 16 vCPUs (AMD EPYC).", "Together these used 1.7 vCPU-hours."]}}